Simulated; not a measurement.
{"formula": "Fe2TiV3(PO4)6", "space_group": "P1", "property": "relaxed structure and formation energy", "method": {"name": "r²SCAN+U (U = 2.5 eV on Fe, 1.4 eV on Ti and 1 eV on V)", "program": "dft", "known_error": "On oxides and halides with a U in our tests, it missed measured formation enthalpies by 0.03 eV per atom and volumes by 1% on average. Its competing phases and elements may have used any of our builds. Put on one zero, their energies agreed within 0.13 meV per atom in nine of ten, but about one magnetic run in fifty ended in another state."}, "notes": ["A learned potential took the relaxation's first steps, and DFT finished it. No distortion of lower symmetry was looked for, except any that an order of spins or orbitals brings, so the crystal may be unstable against one.", "The hull is built from a list of measured and predicted phases of these elements, in the same method. Most of those were relaxed by a learned potential and then loosely by DFT, which in a few left the potential's cell as it was.", "The energies of the metals with a U, and of O₂, F₂ and Cl₂, each have a shift that is fitted to measured formation enthalpies.", "A label such as Fe1 counts that element's sites, in the structure's order.", "The formation energy is relative to Fe's fitted energy, Ti's fitted energy, V's fitted energy, black P (measured enthalpies usually start from red P or else from white P, which lies higher) and O₂'s fitted energy.", "In our tests on oxides, the gap in r²SCAN with a U missed measured ones by 0.5 eV on average, and was about as often too wide as too narrow.", "r²SCAN+U can choose the wrong magnetic order, or give one to a crystal that really has none.", "With a U, an order of the d orbitals can distort a crystal far more than it really does."], "caution": "Some of these results are doubtful; see the notes after them.", "values": {"formation_energy_eV_per_atom": -2.505, "energy_above_hull_meV_per_atom": 18, "band_gap_eV": 0.32, "gap_is_direct": true, "least_direct_gap_eV": 0.32, "density_g_per_cm3": 3.36, "volume_Å3_per_atom": 12.11, "magnetic_order": "ferromagnetic", "kind_of_order_is_decided_in_this_method": false, "net_moment_μB_per_formula_unit": 13.0, "dimensions_of_bonding": 3, "is_polar": true, "nearest_neighbours_Å": {"P–O": 1.49, "V–O": 1.84, "Ti–O": 1.87, "Fe–O": 2.13}, "neighbours": {"Fe1": "6 O at 2.16 to 2.24 Å", "Fe2": "6 O (2 at 2.13, 1 at 2.18 and 3 at 2.19 Å)", "Ti": "6 O at 1.87 to 2.06 Å [TiO₆ octahedron, uneven bonds, angles 79 to 97°]", "V1": "6 O at 1.84 to 2.02 Å [VO₆ octahedron, angles 79 to 98°]", "V2 and V3": "6 O at 1.92 to 2.08 Å [VO₆ octahedron, angles 80 to 97°]", "P1, P2, P3, P4, P5 and P6": "4 O at 1.49 to 1.56 Å", "O1, O4, O5, O8, O9, O12, O13, O17 and O21": "1 P at 1.49 to 1.55 Å and 1 V at 1.84 to 1.98 Å (P–O–V 151 to 157°)", "O2, O6, O7, O10, O11, O14, O15, O19 and O22": "1 P at 1.53 to 1.56 Å, 1 V at 1.98 to 2.08 Å and 1 Fe at 2.13 to 2.23 Å", "O3, O18 and O23": "1 P at 1.55 to 1.56 Å, 1 Ti at 2.00 to 2.06 Å and 1 Fe at 2.17 to 2.24 Å", "O16, O20 and O24": "1 P at 1.54 Å and 1 Ti at 1.87 Å (P–O–Ti 153 to 158°)"}, "shortest_distances_of_other_pairs_Å": {"Fe–V": 2.9, "Fe–Ti": 2.99}, "lowest_mixture_of_other_formulas": [{"formula": "VPO4", "space_group": "Cmcm", "share_of_atoms": 0.5, "formation_energy_eV_per_atom": -2.574, "structure_is_from": "the Materials Project"}, {"formula": "Fe7(PO4)6", "space_group": "P-1", "share_of_atoms": 0.257, "formation_energy_eV_per_atom": -2.199, "structure_is_from": "the Materials Project"}, {"formula": "FeTi4(PO4)6", "space_group": "R-3", "share_of_atoms": 0.243, "formation_energy_eV_per_atom": -2.76, "structure_is_from": "the Materials Project"}], "energy_above_that_mixture_meV_per_atom": 18}, "structure": {"cell": {"a": 8.423, "b": 8.449, "c": 8.529, "alpha": 60.46, "beta": 60.75, "gamma": 60.87}, "sites": [["Fe", "1a", 0, 0, 0], ["Fe", "1a", 0.4984, 0.5009, 0.4985], ["Ti", "1a", 0.8538, 0.8573, 0.8534], ["V", "1a", 0.1444, 0.144, 0.1429], ["V", "1a", 0.3554, 0.3608, 0.3597], ["V", "1a", 0.6403, 0.6399, 0.6392], ["P", "1a", 0.0406, 0.4558, 0.7513], ["P", "1a", 0.2489, 0.9609, 0.5412], ["P", "1a", 0.4537, 0.7503, 0.041], ["P", "1a", 0.5402, 0.2506, 0.9582], ["P", "1a", 0.7494, 0.0417, 0.4535], ["P", "1a", 0.9575, 0.5421, 0.2484], ["O", "1a", 0.006, 0.3842, 0.1761], ["O", "1a", 0.059, 0.2581, 0.9147], ["O", "1a", 0.0842, 0.9415, 0.7359], ["O", "1a", 0.112, 0.5055, 0.3157], ["O", "1a", 0.1796, 0.0094, 0.3815], ["O", "1a", 0.2373, 0.4485, 0.5937], ["O", "1a", 0.256, 0.9121, 0.0677], ["O", "1a", 0.3116, 0.1169, 0.5096], ["O", "1a", 0.3808, 0.1792, 0.0005], ["O", "1a", 0.4076, 0.7641, 0.5526], ["O", "1a", 0.4462, 0.5876, 0.2354], ["O", "1a", 0.4889, 0.6951, 0.882], ["O", "1a", 0.5011, 0.3086, 0.1166], ["O", "1a", 0.5485, 0.4124, 0.7634], ["O", "1a", 0.5903, 0.2374, 0.4433], ["O", "1a", 0.6148, 0.8195, 0.9963], ["O", "1a", 0.6913, 0.883, 0.4845], ["O", "1a", 0.7388, 0.0897, 0.9339], ["O", "1a", 0.7601, 0.5503, 0.4055], ["O", "1a", 0.8159, 0.9905, 0.6169], ["O", "1a", 0.8842, 0.4915, 0.6875], ["O", "1a", 0.9155, 0.0634, 0.2603], ["O", "1a", 0.9413, 0.7407, 0.0857], ["O", "1a", 0.9901, 0.6162, 0.8214]], "relaxed_in": "r²SCAN+U (U = 2.5 eV on Fe, 1.4 eV on Ti and 1 eV on V)", "before_relaxation": {"source": "a calculated one from the Materials Project", "space_group": "R3", "cell": {"a": 8.678, "c": 20.744}, "sites": [["Fe", "3a", 0, 0, 0], ["Fe", "3a", 0, 0, 0.4997], ["Ti", "3a", 0, 0, 0.1437], ["V", "3a", 0, 0, 0.3582], ["V", "3a", 0, 0, 0.6415], ["V", "3a", 0, 0, 0.8569], ["P", "9b", 0.0001, 0.2933, 0.2506], ["P", "9b", 0.0003, 0.7085, 0.7495], ["O", "9b", 0.0034, 0.1962, 0.3118], ["O", "9b", 0.0034, 0.8079, 0.8112], ["O", "9b", 0.0158, 0.8323, 0.4235], ["O", "9b", 0.0187, 0.1844, 0.9231], ["O", "9b", 0.1385, 0.6686, 0.3555], ["O", "9b", 0.1485, 0.4753, 0.8566], ["O", "9b", 0.1665, 0.4793, 0.2419], ["O", "9b", 0.1683, 0.6846, 0.744]]}}, "notes_on_the_results": {"notes": ["The crystal's relaxation began in space group R3 with 36 atoms in the primitive cell, and didn't keep that symmetry.", "Through its 6 O, Fe1 shares faces with 1 Ti and 1 V, and corners with 6 P. Through its 6 O, Fe2 shares faces with 2 V, and corners with 6 P. Through its 6 O, Ti shares a face with 1 Fe, and corners with 6 P. Through its 6 O, each V shares a face with 1 Fe, and corners with 6 P. Through its 4 O, each P shares corners with 2 Fe, 1 Ti and 3 V.", "No other structure of this formula was found to lie lower.", "The magnetic order is undecided, since the lowest states are too close to rank with confidence.", "Occupations of the d shells' natural orbitals, out of 1 for each spin, with U = 2.5 eV on Fe and 1.4 eV on Ti and 1 eV on V: Fe1, majority 1.00 × 2, 0.99 × 3 and minority 0.98, 0.09, 0.07, 0.02 × 2; Fe2, majority 1.00 × 3, 0.99 × 2 and minority 0.98, 0.09, 0.07, 0.02 × 2; Ti, 0.27 × 2, 0.18, 0.17, 0.15 in both spins; V3, majority 0.98 × 2, 0.23, 0.20, 0.14 and minority 0.20, 0.18, 0.10, 0.07, 0.06. Other sites are left out.", "The electrons with a U may settle in several states, and this is the lowest that a search found in this cell. The orbitals with a U have less symmetry than the starting structure, and the atoms were free to follow.", "The band gap is direct, at the zone-boundary point k = (0.5, 0, 0.5). Both edges of the gap belong to the majority spin. Here k is in the reciprocal axes of the conventional cell."]}, "run_times": {"relaxation_and_ground_state": ["The learned potential PET-OMat, first guess at the structure, which DFT may not use (36 atoms): 12 s on 4 vCPUs (AMD EPYC).", "r²SCAN+U single point, 3 runs (36 atoms, 3×3×3 k-mesh, spin-polarised): 47 s to 10 min each on 16 vCPUs (AMD EPYC), summing to 18 min.", "r²SCAN+U search for the lowest filling of the orbitals, 3 runs (36 atoms, spin-polarised, light settings): from 7.8 min (8 k-points) to 32 min (9 k-points) on 4 vCPUs (AMD EPYC), summing to 56 min.", "r²SCAN+U single point, 85 runs: from 23 s (36 atoms, 3×3×3 k-mesh, spin-polarised, light settings) to 10 min (72 atoms, 72 k-points, spin-polarised) on 16 vCPUs, summing to 3.1 h.", "r²SCAN+U relaxation, 11 runs (spin-polarised): from 4.4 min (36 atoms, 48 k-points, 10 steps) to 23 min (36 atoms, 98 k-points, 20 steps) on 16 vCPUs (AMD EPYC), summing to 78 min.", "r²SCAN+U single point with band energies, 3 runs (36 atoms, 144 k-points, spin-polarised): from 2.1 min (bands at 15 k-points) to 5.7 min (bands at 230 k-points) on 16 vCPUs (AMD EPYC), summing to 11 min.", "Together these used 81 vCPU-hours."]}}